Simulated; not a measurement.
{"series": "Core levels after a step on bare α-Al₂O₃(0001): a precursor of Si dissociates at its bond to NMe₂", "what_changes": "the rest of the precursor", "about": "These values are gathered from the members' own records, and the series may have further members that aren't given here. A pair of members is compared in the methods that have both. The methods disagree on it if two put it in opposite orders, each by more than any stated margin, and it's otherwise too close to tell if one is within that margin. Signs are counted likewise. A percentage is null where the mean size is within the margin. Agreement between methods doesn't show that they're right.", "quantities": [{"quantity": "Si 2p3/2 binding energy from the clean face's vacuum level, in eV", "methods_and_checks": ["Plane-wave PAW DFT in VASP 6.6.1, as the difference of total energies with and without a core hole, corrected on a surface for the hole's periodic images. Each functional takes the same structure, which r²SCAN+rVV10 in our DFT code relaxed, mostly from a learned potential's proposal. Each element's binding energies are tied to one measured line, so the functionals' agreement on their size shows little, and it's their changes between members that test them. The runs have a frozen core, and on our test molecules r²SCAN's 2p shifts of Al, Si, P and S were on average 6 to 7% larger than all-electron PySCF's, by up to 0.6 eV, and some metals' were off by as large a share or more. A small shift whose initial- and final-state parts nearly cancel can be off by a larger one. A member with unlike atoms of an element gives the sort that its note names. Unless the quantity names an element, that atom can be of another element from one member to the next, as the one that binds comes first. Outside metals each face has its own zero, its vacuum level, so a change of binding energy between faces includes that of their potentials, and spectra wouldn't show it as it stands. Members can differ in their site and coverage, and their own records have the known errors."], "members": [{"member": "SiMe₂(NMe₂)₂", "note": "2p3/2 of Si in C4H12NSi, bonded to 2 C and N, and to O of the surface; its own record has a doubt; its sort is unchecked against measurements", "r²SCAN": 106.64, "HSE06": 106.68, "PBEsol": 106.58}, {"member": "SiMe₃(NMe₂)", "note": "2p3/2 of Si in C3H9Si, bonded to 3 C, and to O of the surface; its own record has a doubt; its sort is unchecked against measurements", "r²SCAN": 105.38, "HSE06": 105.39, "PBEsol": 105.37}], "agreement": {"margin": 0.1, "all methods": {"on_each_member's_sign": {"agree": 2, "disagree": 0}, "on_each_pair's_order": {"agree": 1, "disagree": 0}}, "HSE06 against r²SCAN": {"on_each_member's_sign": {"agree": 2, "disagree": 0}, "on_each_pair's_order": {"agree": 1, "disagree": 0}, "mean_difference": 0.025, "mean_absolute_difference_as_percent_of_the_mean_size": 0.0, "mean_absolute_difference_in_changes_between_members_as_percent_of_their_mean_size": 2.4}, "PBEsol against r²SCAN": {"on_each_member's_sign": {"agree": 2, "disagree": 0}, "on_each_pair's_order": {"agree": 1, "disagree": 0}, "mean_difference": -0.035, "mean_absolute_difference_as_percent_of_the_mean_size": 0.0, "mean_absolute_difference_in_changes_between_members_as_percent_of_their_mean_size": 4.0}}}, {"quantity": "N 1s binding energy from the clean face's vacuum level, in eV", "methods_and_checks": ["Plane-wave PAW DFT in VASP 6.6.1, as the difference of total energies with and without a core hole, corrected on a surface for the hole's periodic images. Each functional takes the same structure, which r²SCAN+rVV10 in our DFT code relaxed, mostly from a learned potential's proposal. Each element's binding energies are tied to one measured line, so the functionals' agreement on their size shows little, and it's their changes between members that test them. The runs have a frozen core, and on our test molecules r²SCAN's 2p shifts of Al, Si, P and S were on average 6 to 7% larger than all-electron PySCF's, by up to 0.6 eV, and some metals' were off by as large a share or more. A small shift whose initial- and final-state parts nearly cancel can be off by a larger one. A member with unlike atoms of an element gives the sort that its note names. Unless the quantity names an element, that atom can be of another element from one member to the next, as the one that binds comes first. Outside metals each face has its own zero, its vacuum level, so a change of binding energy between faces includes that of their potentials, and spectra wouldn't show it as it stands. Members can differ in their site and coverage, and their own records have the known errors."], "members": [{"member": "SiMe₂(NMe₂)₂", "note": "1s of N in C4H12NSi, bonded to 2 C and Si, and to Al of the surface; its own record has a doubt; its sort is unchecked against measurements", "r²SCAN": 404.61, "HSE06": 404.69, "PBEsol": 404.75}, {"member": "SiMe₃(NMe₂)", "note": "1s of N in C2H6N, bonded to 2 C, and to Al of the surface; its own record has a doubt; its sort is unchecked against measurements", "r²SCAN": 401.35, "HSE06": 401.35, "PBEsol": 401.57}], "agreement": {"margin": 0.1, "all methods": {"on_each_member's_sign": {"agree": 2, "disagree": 0}, "on_each_pair's_order": {"agree": 1, "disagree": 0}}, "HSE06 against r²SCAN": {"on_each_member's_sign": {"agree": 2, "disagree": 0}, "on_each_pair's_order": {"agree": 1, "disagree": 0}, "mean_difference": 0.04, "mean_absolute_difference_as_percent_of_the_mean_size": 0.0, "mean_absolute_difference_in_changes_between_members_as_percent_of_their_mean_size": 2.5}, "PBEsol against r²SCAN": {"on_each_member's_sign": {"agree": 2, "disagree": 0}, "on_each_pair's_order": {"agree": 1, "disagree": 0}, "mean_difference": 0.18, "mean_absolute_difference_as_percent_of_the_mean_size": 0.0, "mean_absolute_difference_in_changes_between_members_as_percent_of_their_mean_size": 2.5}}}, {"quantity": "C 1s binding energy from the clean face's vacuum level, in eV", "methods_and_checks": ["Plane-wave PAW DFT in VASP 6.6.1, as the difference of total energies with and without a core hole, corrected on a surface for the hole's periodic images. Each functional takes the same structure, which r²SCAN+rVV10 in our DFT code relaxed, mostly from a learned potential's proposal. Each element's binding energies are tied to one measured line, so the functionals' agreement on their size shows little, and it's their changes between members that test them. The runs have a frozen core, and on our test molecules r²SCAN's 2p shifts of Al, Si, P and S were on average 6 to 7% larger than all-electron PySCF's, by up to 0.6 eV, and some metals' were off by as large a share or more. A small shift whose initial- and final-state parts nearly cancel can be off by a larger one. A member with unlike atoms of an element gives the sort that its note names. Unless the quantity names an element, that atom can be of another element from one member to the next, as the one that binds comes first. Outside metals each face has its own zero, its vacuum level, so a change of binding energy between faces includes that of their potentials, and spectra wouldn't show it as it stands. Members can differ in their site and coverage, and their own records have the known errors."], "members": [{"member": "SiMe₂(NMe₂)₂", "note": "1s of C in C4H12NSi, bonded to 3 H and Si; the mean of 1 at 288.57 and 1 at 289.06 in r²SCAN; its own record has a doubt; its sort is unchecked against measurements", "r²SCAN": 288.82, "HSE06": 288.84, "PBEsol": 288.88}, {"member": "SiMe₃(NMe₂)", "note": "1s of C in C3H9Si, bonded to 3 H and Si; its own record has a doubt; its sort is unchecked against measurements", "r²SCAN": 288.17, "HSE06": 288.17, "PBEsol": 288.24}], "agreement": {"margin": 0.1, "all methods": {"on_each_member's_sign": {"agree": 2, "disagree": 0}, "on_each_pair's_order": {"agree": 1, "disagree": 0}}, "HSE06 against r²SCAN": {"on_each_member's_sign": {"agree": 2, "disagree": 0}, "on_each_pair's_order": {"agree": 1, "disagree": 0}, "mean_difference": 0.01, "mean_absolute_difference_as_percent_of_the_mean_size": 0.0, "mean_absolute_difference_in_changes_between_members_as_percent_of_their_mean_size": 3.1}, "PBEsol against r²SCAN": {"on_each_member's_sign": {"agree": 2, "disagree": 0}, "on_each_pair's_order": {"agree": 1, "disagree": 0}, "mean_difference": 0.065, "mean_absolute_difference_as_percent_of_the_mean_size": 0.0, "mean_absolute_difference_in_changes_between_members_as_percent_of_their_mean_size": 1.5}}}, {"quantity": "shift from the substrate's own line, of a surface atom that the species has changed, in eV", "methods_and_checks": ["Plane-wave PAW DFT in VASP 6.6.1, as the difference of total energies with and without a core hole, corrected on a surface for the hole's periodic images. Each functional takes the same structure, which r²SCAN+rVV10 in our DFT code relaxed, mostly from a learned potential's proposal. Each element's binding energies are tied to one measured line, so the functionals' agreement on their size shows little, and it's their changes between members that test them. The runs have a frozen core, and on our test molecules r²SCAN's 2p shifts of Al, Si, P and S were on average 6 to 7% larger than all-electron PySCF's, by up to 0.6 eV, and some metals' were off by as large a share or more. A small shift whose initial- and final-state parts nearly cancel can be off by a larger one. A member with unlike atoms of an element gives the sort that its note names. Unless the quantity names an element, that atom can be of another element from one member to the next, as the one that binds comes first. Outside metals each face has its own zero, its vacuum level, so a change of binding energy between faces includes that of their potentials, and spectra wouldn't show it as it stands. Members can differ in their site and coverage, and their own records have the known errors."], "members": [{"member": "SiMe₂(NMe₂)₂", "note": "1s of surface O bonded to 2 Al, and to Si of the species; its own record has a doubt; its sort is unchecked against measurements", "r²SCAN": 1.67, "HSE06": 1.69, "PBEsol": 1.59}, {"member": "SiMe₃(NMe₂)", "note": "1s of surface O bonded to 3 Al, and to Si of the species; its own record has a doubt; its sort is unchecked against measurements", "r²SCAN": 1.23, "HSE06": 1.24, "PBEsol": 1.17}], "agreement": {"margin": 0.1, "all methods": {"on_each_member's_sign": {"agree": 2, "disagree": 0}, "on_each_pair's_order": {"agree": 1, "disagree": 0}}, "HSE06 against r²SCAN": {"on_each_member's_sign": {"agree": 2, "disagree": 0}, "on_each_pair's_order": {"agree": 1, "disagree": 0}, "mean_difference": 0.015, "mean_absolute_difference_as_percent_of_the_mean_size": 1.0, "mean_absolute_difference_in_changes_between_members_as_percent_of_their_mean_size": 2.3}, "PBEsol against r²SCAN": {"on_each_member's_sign": {"agree": 2, "disagree": 0}, "on_each_pair's_order": {"agree": 1, "disagree": 0}, "mean_difference": -0.07, "mean_absolute_difference_as_percent_of_the_mean_size": 4.8, "mean_absolute_difference_in_changes_between_members_as_percent_of_their_mean_size": 4.5}}}]}